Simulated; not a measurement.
{"formula": "ScNiAl2", "space_group": "Cmcm", "property": "phonon spectrum", "method": {"name": "harmonic phonons by finite displacements in r²SCAN", "program": "The DFT code for the forces and phonopy 4.13 for the interpolation, with our own scripts for the force constants and sums", "known_error": "In our tests on crystals that r²SCAN makes metals without moments, the entropy at 298 K was typically 2% from the measured one and at worst 13% too low (13 crystals), the highest optical frequency at Γ, without any longitudinal shift, typically 4% and at worst 14% (14), and the zone's boundary wasn't tested."}, "notes": ["The force constants are from frozen waves at 14 distinct wavevectors, on a superlattice that is at least 13 Å across.", "The electrons are smeared by 0.15 eV, which weakens any anomaly that comes from the Fermi surface.", "The sums over the modes are given whether or not the crystal survives to each temperature, and leave out anharmonicity, thermal expansion and the electrons' part.", "The k-points can move a metal's low modes far: in our tests a denser mesh raised one by half in one metal, and made a large imaginary one real in another.", "An instability that the Fermi surface causes between the calculated wavevectors could be missed, as could a weak one to a uniform strain.", "The Debye temperature is that of a Debye spectrum with the same mean frequency, and can lie far from the usual one, which rests on the sound waves.", "The dispersion's lines are in the reciprocal axes of the conventional cell, and run from Γ up to the wave that doubles the primitive cell. A point with * is interpolated, which is least sure for the lowest branches, and can make a real mode imaginary.", "Wavevectors q are in the reciprocal axes of the conventional cell. After ≡ comes the shortest equivalent one."], "structure": {"cell": {"a": 3.99, "b": 9.498, "c": 6.656}, "sites": [["Sc", "4c", 0, 0.0662, 0.25], ["Ni", "4c", 0, 0.7897, 0.25], ["Al", "8f", 0, 0.3518, 0.0513]], "relaxed_in": "r²SCAN", "starting_structure": "a calculated one from the Materials Project"}, "values": {"has_imaginary_modes": false, "highest_frequency_cm-1": 390, "optical_frequencies_at_gamma_cm-1": [165, 166, 176, 177, 198, 199, 201, 216, 221, 234, 260, 271, 292, 302, 307, 307, 312, 316, 334, 370, 381], "frequencies_at_zone_boundary_cm-1": {"q = (0, 0, 1/2)": [99, 99, 125, 125, 152, 152, 189, 189, 193, 193, 209, 209, 251, 251, 291, 291, 295, 295, 309, 309, 323, 323, 379, 379], "q = (1, 0, 0) ≡ (0, 1, 0)": [116, 120, 132, 135, 151, 153, 157, 195, 197, 201, 202, 229, 262, 263, 265, 267, 275, 299, 304, 308, 318, 335, 376, 385], "q = (1/2, 1/2, 0)": [120, 140, 145, 146, 165, 177, 189, 190, 192, 203, 220, 227, 229, 250, 267, 271, 280, 286, 304, 324, 326, 332, 384, 390], "q = (1, 0, 1/2) ≡ (0, 1, 1/2)": [133, 133, 147, 147, 151, 151, 172, 172, 173, 173, 229, 229, 260, 260, 275, 275, 290, 290, 301, 301, 321, 321, 385, 385], "q = (1/2, 1/2, 1/2)": [138, 138, 145, 145, 163, 163, 171, 171, 195, 195, 230, 230, 247, 247, 258, 258, 301, 301, 316, 316, 331, 331, 381, 381]}, "dispersion_cm-1": {"(ζ, 0, 0)": {"ζ = 0": [0, 0, 0, 165, 166, 176, 177, 198, 199, 201, 216, 221, 234, 260, 271, 292, 302, 307, 307, 312, 316, 334, 370, 381], "ζ = 1/4*": [79, 106, 133, 151, 160, 165, 180, 188, 189, 208, 216, 223, 224, 261, 265, 282, 292, 301, 314, 314, 319, 335, 382, 383], "ζ = 1/2": [122, 134, 144, 152, 162, 166, 187, 193, 199, 207, 209, 223, 230, 249, 256, 279, 280, 287, 307, 324, 326, 329, 385, 389], "ζ = 3/4*": [130, 131, 138, 147, 155, 158, 159, 184, 195, 202, 219, 219, 240, 255, 262, 269, 269, 308, 314, 315, 319, 324, 382, 388], "ζ = 1": [116, 120, 132, 135, 151, 153, 157, 195, 197, 201, 202, 229, 262, 263, 265, 267, 275, 299, 304, 308, 318, 335, 376, 385]}, "(0, ζ, 0)": {"ζ = 0": [0, 0, 0, 165, 166, 176, 177, 198, 199, 201, 216, 221, 234, 260, 271, 292, 302, 307, 307, 312, 316, 334, 370, 381], "ζ = 1/4*": [34, 38, 59, 163, 164, 173, 174, 198, 199, 202, 218, 219, 239, 261, 270, 291, 302, 304, 306, 311, 317, 334, 372, 381], "ζ = 1/2": [69, 73, 112, 158, 158, 162, 164, 196, 197, 202, 213, 222, 249, 263, 268, 286, 293, 303, 303, 310, 318, 334, 374, 383], "ζ = 3/4*": [99, 101, 146, 148, 149, 152, 157, 191, 195, 202, 205, 227, 258, 264, 266, 276, 280, 300, 304, 309, 318, 334, 376, 384], "ζ = 1": [116, 120, 132, 135, 151, 153, 157, 195, 197, 201, 202, 229, 262, 263, 265, 267, 275, 299, 304, 308, 318, 335, 376, 385]}, "(0, 0, ζ)": {"ζ = 0": [0, 0, 0, 165, 166, 176, 177, 198, 199, 201, 216, 221, 234, 260, 271, 292, 302, 307, 307, 312, 316, 334, 370, 381], "ζ = 1/8*": [28, 34, 40, 156, 173, 175, 178, 196, 198, 199, 213, 220, 236, 263, 269, 291, 302, 306, 306, 312, 316, 333, 372, 381], "ζ = 1/4*": [55, 66, 77, 145, 167, 177, 179, 190, 195, 202, 207, 218, 240, 264, 272, 290, 303, 303, 303, 315, 315, 331, 375, 380], "ζ = 3/8*": [79, 97, 104, 137, 149, 170, 186, 188, 192, 200, 205, 214, 245, 258, 282, 291, 298, 300, 306, 313, 318, 327, 377, 380], "ζ = 1/2": [99, 99, 125, 125, 152, 152, 189, 189, 193, 193, 209, 209, 251, 251, 291, 291, 295, 295, 309, 309, 323, 323, 379, 379]}}, "density_of_states": {"bin_width_cm-1": 20, "percent_of_modes": [0, 0, 0, 1, 1, 2, 5, 9, 9, 10, 7, 6, 6, 8, 6, 12, 8, 0, 1, 7]}, "mean_frequency_cm-1": 237, "mean_frequency_by_element_cm-1": {"Sc": 196, "Ni": 192, "Al": 280}, "debye_temperature_of_the_mean_frequency_K": 454, "widest_gap_cm-1": 35, "branch_groups": [{"branches": 22, "range_cm-1": [0, 335], "kinetic_energy_percent": {"Al": 46, "Sc": 27, "Ni": 27}}, {"branches": 2, "range_cm-1": [370, 390], "kinetic_energy_percent": {"Al": 92}}], "zero_point_energy_meV_per_atom": 44.1, "vibrational_free_energy_meV_per_atom": {"50 K": 44, "100 K": 42, "200 K": 31, "298 K": 10, "600 K": -95, "1000 K": -294}, "vibrational_entropy_J_per_K_mol_atoms": {"50 K": 0.9, "100 K": 5.5, "200 K": 16.3, "298 K": 24.7, "600 K": 41.0, "1000 K": 53.5}, "isochoric_heat_capacity_J_per_K_mol_atoms": {"50 K": 2.9, "100 K": 11.0, "200 K": 19.5, "298 K": 22.2, "600 K": 24.2, "1000 K": 24.7}, "isochoric_specific_heat_at_298_K_J_per_g_K": 0.563, "mean_on_site_force_constant_N_per_m": {"Sc": 111, "Ni": 142, "Al": 133}, "rms_displacement_along_one_axis_at_298_K_Å": {"Sc": 0.078, "Ni": 0.072, "Al": 0.076}, "rms_displacement_along_one_axis_at_0_K_Å": {"Sc": 0.046, "Ni": 0.041, "Al": 0.05}, "rms_displacement_by_axis_at_298_K_Å": {"Sc": {"a": 0.08, "b": 0.072, "c": 0.081}, "Ni": {"a": 0.066, "b": 0.077, "c": 0.071}, "Al": {"a": 0.075, "b": 0.082, "c": 0.07}}}, "ground_state": {"method": "r²SCAN", "program": "dft", "energy_above_hull_meV_per_atom": 0, "magnetic_order": "none"}, "notes_on_the_results": {"notes": ["The zone's boundary is listed only where a wave doubles the cell. The softest mode there has 47% of its kinetic energy on Ni, 30% on Al and 23% on Sc, and moves the atoms mostly along b. Ni moves furthest."]}, "run_times": {"this_property": ["r²SCAN single point, 75 runs: from 21 s (8 atoms, 768 k-points) to 3.5 min (32 atoms, 192 k-points) on 16 vCPUs, summing to 99 min.", "phonopy, phonon spectrum and thermal properties from given force constants (8 atoms): 2 s on 4 vCPUs (AMD EPYC).", "phonopy, phonon density of states from given force constants (8 atoms): 2 s on 4 vCPUs (AMD EPYC).", "phonopy, phonon dispersion from given force constants (8 atoms): 2 s on 4 vCPUs (AMD EPYC).", "Together these used 26 vCPU-hours."]}}